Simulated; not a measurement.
{"formula": "Mg2Ge", "space_group": "Fm-3m", "property": "relaxed structure and ground state", "method": {"name": "vdW-DF3-opt2", "program": "VASP 6.6.1", "in_general": "The crystal is relaxed with density functional theory in VASP, a plane-wave PAW code, using vdW-DF3-opt2, a nonlocal van der Waals functional, with spin. DFT starts from a learned potential's guess (PET-MAD or PET-OMat) where that lies near the starting structure, and from the starting structure too where the guess goes far. A few collinear magnetic orders are tried wherever a moment survives, and the relaxation keeps the starting symmetry unless such an order lowers it. All this is at 0 K, for perfectly ordered crystals, without zero-point energy, spin–orbit coupling or a Hubbard U. VASP gives the energies, forces and stresses, and our own optimiser moves the atoms and the cell, with the stress corrected for the finite cutoff."}, "values": {"volume_Å3_per_atom": 21.56, "density_g_per_cm3": 3.11, "formation_energy_eV_per_atom": -0.305, "band_gap_eV": 0.2, "least_direct_gap_eV": 1.05, "magnetic_order": "none"}, "structure": {"cell": {"a": 6.372}, "sites": [["Mg", "8c", 0.25, 0.25, 0.25], ["Ge", "4a", 0, 0, 0]], "relaxed_in": "vdW-DF3-opt2", "starting_structure": "a measured one from the Crystallography Open Database", "before_relaxation": {"space_group": "Fm-3m", "cell": {"a": 6.378}, "sites": [["Mg", "8c", 0.25, 0.25, 0.25], ["Ge", "4a", 0, 0, 0]]}}, "measured": ["Measured at an unlisted temperature: a = 6.378 Å (Wyckoff, Crystal Structures, volume 1, 1963; COD 9009014). That cell is probably in the old kX units, and so may be 0.2% too short. The relaxed volume is 0.3% smaller."], "notes_on_the_results": {"notes": ["Relaxed Mg₂Ge: space group Fm-3m, 3 atoms in the primitive cell, 21.56 Å³ per atom, 3.11 g/cm³", "Neighbours: Mg has 4 Ge at 2.76 Å and 6 Mg at 3.19 Å. Ge has 8 Mg at 2.76 Å [cube].", "Formation energy: −0.305 eV per atom, from hcp Mg (space group P6_3/mmc) and Ge (space group Fd-3m).", "Magnetism: no moments survive from a start with parallel spins.", "Band gap (vdW-DF3-opt2): 0.20 eV, indirect, from Γ to X. The least direct gap is 1.05 eV, at Γ."]}, "run_times": {"this_calculation": ["The learned potential PET-MAD, first guess at the structure, which DFT may not use (3 atoms): 15 s on 4 vCPUs (AMD EPYC).", "VASP, vdW-DF3-opt2 single point, 2 runs (3 atoms): 16 s (4×4×4 k-mesh, spin-polarised, light settings) and 25 s (7×7×7 k-mesh) on 16 vCPUs.", "The learned potential PET-OMat, finite-difference Hessian to precondition DFT's relaxation (3 atoms): 11 s on 4 vCPUs (AMD EPYC).", "VASP, vdW-DF3-opt2 relaxation (3 atoms, 5×5×5 k-mesh, 3 steps): 22 s on 16 vCPUs (AMD EPYC).", "VASP, vdW-DF3-opt2 single point with band energies (3 atoms, 7×7×7 k-mesh, bands at 118 k-points): 28 s on 16 vCPUs (AMD EPYC).", "Together these used 26 vCPU-minutes."]}}